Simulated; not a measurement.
{"formula": "NaSi3BO8", "space_group": "P-1", "property": "relaxed structure and ground state", "method": {"name": "vdW-DF-cx", "program": "VASP 6.6.1", "in_general": "The crystal is relaxed with density functional theory in VASP, a plane-wave PAW code, using vdW-DF-cx, a nonlocal van der Waals functional, with spin. DFT starts from a learned potential's guess (PET-MAD or PET-OMat) where that lies near the starting structure, and from the starting structure too where the guess goes far. A few collinear magnetic orders are tried wherever a moment survives, and the relaxation keeps the starting symmetry unless such an order lowers it. All this is at 0 K, for perfectly ordered crystals, without zero-point energy, spin–orbit coupling or a Hubbard U. VASP gives the energies, forces and stresses, and our own optimiser moves the atoms and the cell, with the stress corrected for the finite cutoff."}, "values": {"volume_Å3_per_atom": 11.49, "density_g_per_cm3": 2.74, "formation_energy_eV_per_atom": -2.709, "band_gap_eV": 5.3, "least_direct_gap_eV": 5.41, "magnetic_order": "none"}, "structure": {"cell": {"a": 6.85, "b": 7.216, "c": 7.483, "alpha": 115.39, "beta": 100.8, "gamma": 106.74}, "sites": [["Na", "2i", 0.1315, 0.2653, 0.2486], ["Si", "2i", 0.2092, 0.8152, 0.197], ["Si", "2i", 0.3215, 0.8032, 0.6018], ["Si", "2i", 0.3545, 0.5456, 0.8194], ["B", "2i", 0.2224, 0.1731, 0.8513], ["O", "2i", 0.0043, 0.1427, 0.8714], ["O", "2i", 0.2035, 0.7055, 0.3488], ["O", "2i", 0.2142, 0.9427, 0.7519], ["O", "2i", 0.2327, 0.6488, 0.9807], ["O", "2i", 0.2718, 0.2768, 0.7267], ["O", "2i", 0.2763, 0.5697, 0.6094], ["O", "2i", 0.3822, 0.3127, 0.0731], ["O", "2i", 0.4156, 0.0629, 0.3268]], "relaxed_in": "vdW-DF-cx", "starting_structure": "a measured one from the Crystallography Open Database", "before_relaxation": {"space_group": "P-1", "cell": {"a": 6.808, "b": 7.206, "c": 7.439, "alpha": 115.3, "beta": 100.71, "gamma": 106.94}, "sites": [["Na", "2i", 0.133, 0.2657, 0.2507], ["Si", "2i", 0.2097, 0.8155, 0.1962], ["Si", "2i", 0.3203, 0.8046, 0.601], ["Si", "2i", 0.3544, 0.5492, 0.8202], ["B", "2i", 0.2215, 0.1737, 0.8505], ["O", "2i", 0.0037, 0.144, 0.8714], ["O", "2i", 0.206, 0.7088, 0.3492], ["O", "2i", 0.2116, 0.9438, 0.746], ["O", "2i", 0.2336, 0.651, 0.9812], ["O", "2i", 0.2733, 0.2833, 0.7303], ["O", "2i", 0.2757, 0.5744, 0.6118], ["O", "2i", 0.3829, 0.309, 0.0718], ["O", "2i", 0.4171, 0.0601, 0.3241]]}}, "measured": ["Measured at an unlisted temperature: a = 6.808 Å, b = 7.206 Å, c = 7.439 Å, α = 115.30°, β = 100.71° and γ = 106.94° (Fleet, American Mineralogist 77, 76, 1992; COD 9001401). The relaxed volume is 1.4% larger. In the measured cell, the relaxed fractional coordinates put every atom within 0.05 Å of its measured place."], "notes_on_the_results": {"notes": ["Relaxed NaSi₃BO₈: space group P-1, 26 atoms in the primitive cell, 11.49 Å³ per atom, 2.74 g/cm³", "Neighbours: Na has 7 O (5 at 2.38 to 2.49 and 2 at 2.80 to 2.86 Å) [1 more O at 3.12 Å]. Si1, Si2 and Si3 have 4 O at 1.61 to 1.66 Å [SiO₄ tetrahedron, angles 102 to 115°]. B has 4 O (1 at 1.45, 1 at 1.48 and 2 at 1.49 Å). O1 has 1 B at 1.49 Å, 1 Si at 1.61 Å (B–O–Si 143°) and 2 Na at 2.45 and 2.49 Å. O2 and O8 have 2 Si at 1.63 to 1.64 Å (135 to 145° apart) and 1 Na at 2.80 to 2.86 Å. O3 and O7 have 1 B at 1.48 to 1.49 Å, 1 Si at 1.61 to 1.62 Å (B–O–Si 134 to 138°) and 1 Na at 2.38 to 2.41 Å. O4 has 2 Si at 1.62 and 1.63 Å (158° apart). O5 has 1 B at 1.45 Å and 1 Si at 1.62 Å (B–O–Si 123°). O6 has 2 Si at 1.65 and 1.66 Å (128° apart) and 1 Na at 2.40 Å. The shortest Si–Si distance is 2.98 Å, Na–B 2.98 Å, Na–Si 3.28 Å and Na–Na 3.61 Å.", "Formation energy: −2.709 eV per atom, from bcc Na (space group Im-3m), Si (space group Fd-3m), α-rhombohedral B (space group R-3m) and O₂ molecules.", "Magnetism: no moments survive from a start with parallel spins.", "Band gap (vdW-DF-cx): 5.30 eV, indirect, from the zone-boundary point k = (0.5, −0.5, 0) to Γ. The least direct gap is 5.41 eV, at Γ. Here k is in the reciprocal axes of the conventional cell."]}, "run_times": {"this_calculation": ["The learned potential PET-MAD, first guess at the structure, which DFT may not use (26 atoms): 19 s on 4 vCPUs (Intel Xeon).", "VASP, vdW-DF-cx single point, 2 runs (26 atoms): 76 s (3×3×3 k-mesh, spin-polarised, light settings) and 2.7 min (80 k-points) on 32 vCPUs (AMD EPYC).", "The learned potential PET-OMat, finite-difference Hessian to precondition DFT's relaxation (26 atoms): 17 s on 4 vCPUs (AMD EPYC).", "VASP, vdW-DF-cx relaxation (26 atoms, 3×3×3 k-mesh, 4 steps): 4.8 min on 32 vCPUs (AMD EPYC).", "VASP, vdW-DF-cx single point with band energies (26 atoms, 36 k-points, bands at 184 k-points): 5.6 min on 32 vCPUs (AMD EPYC).", "Together these used 7.7 vCPU-hours."]}}